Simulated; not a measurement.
{"formula": "C38H38O4", "space_group": "P-1", "property": "Bader charges", "method": {"name": "r²SCAN+rVV10, with Bader's analysis of the density", "program": "our DFT code", "known_error": "In our tests on over 100 crystals, our DFT code's and VASP's mean charges of an element differed by 0.01 e in the median, and by about 0.3 e at most, in perchlorates, where our DFT code's match a calculation with all the electrons."}, "notes": ["Sites are numbered by element in the order of the structure's list, and are given only where an element's atoms differ by 0.05 e or more.", "A Bader charge is not an oxidation state: in a salt it's usually smaller, and in an alloy it also counts how the atoms share the space.", "Our own script averages the atoms' charges, and gives any maximum of the density on a bond between two like atoms of a non-metal or metalloid to those atoms.", "The remaining notes are on the crystal's structure and ground state.", "In a crystal of molecules, the gap in r²SCAN+rVV10 was typically 35 to 45% narrower than by G₀W₀ in our tests."], "values": {"mean_charges_e": {"C": 0.02, "H": 0.1, "O": -1.18}, "charges_of_unlike_sites_e": {"C1": -0.04, "C2": -0.03, "C3": -0.03, "C4": -0.04, "C5": -0.04, "C6": -0.06, "C7": -0.05, "C8": 0.56, "C9": -0.04, "C10": -0.03, "C11": -0.03, "C12": -0.03, "C13": 0.52, "C14": -0.06, "C15": -0.03, "C16": -0.03, "C17": -0.04, "C18": -0.03, "C19": -0.03, "H1": 0.07, "H2": 0.05, "H3": 0.1, "H4": 0.61, "H5": 0.04, "H6": 0.05, "H7": 0.63, "H8": 0.05, "H9": 0.0, "H10": 0.06, "H11": 0.03, "H12": 0.04, "H13": -0.01, "H14": 0.01, "H15": 0.05, "H16": 0.01, "H17": 0.05, "H18": 0.03, "H19": 0.02}, "mean_basin_volumes_Å3": {"C": 10.4, "H": 6.3, "O": 15.7}}, "structure": {"cell": {"a": 8.192, "b": 9.054, "c": 10.118, "alpha": 96.92, "beta": 96.01, "gamma": 106.04}, "sites": [["C", "2i", -0.0019, 0.4384, 0.1644], ["C", "2i", -0.0004, 0.8947, 0.3886], ["C", "2i", 0.0067, 0.7127, 0.8163], ["C", "2i", 0.0773, 0.1569, 0.5028], ["C", "2i", 0.0776, 0.0527, 0.3898], ["C", "2i", 0.141, 0.2624, 0.2432], ["C", "2i", 0.1466, 0.562, 0.2076], ["C", "2i", 0.1692, 0.1097, 0.2741], ["C", "2i", 0.2925, 0.3856, 0.2839], ["C", "2i", 0.2951, 0.5368, 0.2688], ["C", "2i", 0.2908, 0.7001, 0.5983], ["C", "2i", 0.3076, 0.3439, 0.9151], ["C", "2i", 0.3576, 0.1944, 0.8953], ["C", "2i", 0.3626, 0.1599, 0.3193], ["C", "2i", 0.3581, 0.8613, 0.6127], ["C", "2i", 0.3959, 0.6071, 0.6268], ["C", "2i", 0.43, 0.3219, 0.3308], ["C", "2i", 0.4666, 0.0674, 0.3467], ["C", "2i", 0.4711, 0.7925, 0.0244], ["H", "2i", 0.0012, 0.8116, 0.3031], ["H", "2i", 0.1154, 0.5408, 0.8849], ["H", "2i", 0.1237, 0.8078, 0.8483], ["H", "2i", 0.1164, 0.0641, 0.8912], ["H", "2i", 0.1359, 0.2806, 0.5053], ["H", "2i", 0.1479, 0.6786, 0.1911], ["H", "2i", 0.1744, 0.0243, 0.0872], ["H", "2i", 0.1545, 0.6469, 0.5656], ["H", "2i", 0.1795, 0.3264, 0.8612], ["H", "2i", 0.2735, 0.9314, 0.5914], ["H", "2i", 0.306, 0.3814, 0.0215], ["H", "2i", 0.3427, 0.4819, 0.6174], ["H", "2i", 0.3621, 0.1616, 0.7877], ["H", "2i", 0.3975, 0.4369, 0.877], ["H", "2i", 0.4108, 0.6332, 0.3022], ["H", "2i", 0.3726, 0.6938, 0.0469], ["H", "2i", 0.4131, 0.9421, 0.3369], ["H", "2i", 0.4322, 0.8973, 0.0482], ["H", "2i", 0.4781, 0.7738, 0.9166], ["O", "2i", 0.1153, 0.9871, 0.1625], ["O", "2i", 0.2307, 0.0701, 0.9357]], "relaxed_in": "r²SCAN+rVV10", "starting_structure": "a measured one from the Crystallography Open Database"}, "ground_state": {"method": "r²SCAN+rVV10", "program": "our DFT code", "energy_above_hull_meV_per_atom": 144, "magnetic_order": "none"}, "notes_on_the_results": {"notes": ["The remaining notes are on the crystal's structure and ground state.", "Its volume ends 6% smaller than in the measured structure from which it began. The calculation leaves out thermal and zero-point expansion."]}, "run_times": {"this_property": ["Our DFT code, r²SCAN+rVV10 single point with Bader charges (80 atoms, 60 k-points): 39 s on 16 vCPUs (AMD EPYC)."]}}